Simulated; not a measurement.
{"formula": "TaRhAl2", "space_group": "P4/mmm", "property": "electric field gradients and quadrupole couplings", "method": {"name": "r²SCAN", "program": "dft", "known_error": "In our tests on 74 crystals, 83 quadrupole couplings of various elements lay typically 10% from the measured ones, and within 25% four times in five, though small ones can be far off."}, "notes": ["The gradients are for atoms at rest. Vzz is the tensor's principal value of largest size. A coupling is the size of eQVzz/h, for the isotope's tabulated quadrupole moment Q (Stone, IAEA, INDC(NDS)-0833, 2021).", "Spin–orbit coupling is left out, which can move the gradients at and beside Ta. In our tests it moved some heavy elements' by next to nothing, and Bi's in Bi₂Se₃ by over half."], "caution": "Some of these results are doubtful; see the notes after them.", "structure": {"cell": {"a": 2.926, "c": 6.932}, "sites": [["Ta", "1a", 0, 0, 0], ["Rh", "1b", 0, 0, 0.5], ["Al", "2h", 0.5, 0.5, 0.2838]], "relaxed_in": "r²SCAN", "starting_structure": "a calculated one from the Alexandria database"}, "values": {"sites": {"Ta": {"Vzz_1e21_V_per_m2": 19.4, "asymmetry": 0.0, "isotope": "181Ta", "quadrupole_coupling_size_MHz": 1485, "highest_NQR_line_MHz": 318}, "Rh": {"Vzz_1e21_V_per_m2": 6.82, "asymmetry": 0.0}, "Al": {"Vzz_1e21_V_per_m2": -1.16, "asymmetry": 0.0, "Vzz_axis": "along c", "isotope": "27Al", "quadrupole_coupling_size_MHz": 4.11, "highest_NQR_line_MHz": 1.23}}}, "ground_state": {"method": "r²SCAN", "program": "dft", "energy_above_hull_meV_per_atom": 39, "magnetic_order": "none"}, "notes_on_the_results": {"notes": ["By Löwdin's projections, Al's p orbital along the axis of Vzz holds 0.81 electrons, and the two across it 0.73 each on average. These counts move charge from anions to cations, so they compare only between sites with like neighbours, and to about 0.03 electron. In our tests an imbalance of under 0.2 electron followed the gradient poorly.", "At Ta and Rh, a coarser mesh of k-points may change the gradient by up to a quarter, or by 0.04 × 10²¹ V/m² where it is small."]}, "run_times": {"this_property": ["r²SCAN single point with electric field gradients (4 atoms, 17,248 k-points): 10 s on 16 vCPUs (AMD EPYC).", "r²SCAN single point with electric field gradients (4 atoms, 6,272 k-points): 13 s on 4 vCPUs (AMD EPYC).", "r²SCAN single point (4 atoms, 3,468 k-points): 11 s on 4 vCPUs (AMD EPYC).", "Together these used 4.3 vCPU-minutes."]}}